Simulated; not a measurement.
{"material": "amorphous SiO₂/largely crystalline HfO₂ with an oxide layer of 75% V and 25% Ge", "family": "dipole layers between amorphous silica and largely crystalline hafnia", "design": {"dopant": "Ge", "codopant": "V", "share": 75}, "added_cations_1e14_per_cm2": {"Ge": 1.81, "V": 5.44}, "method": "Learned potentials made this structure. NEP89 quenched the two films, and PET-MAD relaxed them, and then, with every mass set to 25 u, melted the middle of the stack at 5000 K, held it at 3200 K for 4.5 ps, cooled it to 1400 K in 9 ps and then to 100 K, and relaxed it. r²SCAN at 500 eV (PAW, Γ point, dipole correction) then relaxed it for up to 12 steps, towards 0.12 eV/Å. Atoms tagged 0 stayed where the potentials put them, and those tagged 2 moved as one body. The undoped stacks' and crystalline oxides' values were calculated beforehand in the DFT code, with the same PAW files. A threshold shift is the vacuum step of a blank, which is the same stack with a layer of HfO₂, less this stack's.", "check_against_measurements": "This method missed its check: for six elements, differences between mean shifts were 0.32 V off, where 0.25 was allowed and predicting no change gives 0.44. That supports a large change's direction, and not its size. The other quantities are unchecked. No measured shift was compared for Ge. No measured shift was compared for V.", "limits": "There is no silicon channel, gate metal or fixed charge, and the layer was put at the interface by hand. The potentials have no explicit long-range electrostatics. PET-MAD's energies favour large dipoles more than r²SCAN's do, so it probably exaggerates differences between layers. The slab's free faces can set its gap. The melt's height is fixed by an assumed volume for each oxide, which the added thickness mostly repeats.", "note": "This is one small glass. Its step scatters from glass to glass by 0.6 to 1.2 V, depending on the layer, so only the mean of many is a prediction. A state's shares are as the DFT code divides it among the atoms, and another division would give other shares.", "zero_of_the_shifts": "The blank only adds HfO₂ to HfO₂, which should shift nothing, yet its vacuum step lies 0.26 ± 0.05 V from that of the stack with no layer, for an unknown cause. So the zero of these shifts is unsure by about that much, and those from the blank were mostly more negative than the measured ones.", "threshold_shift_of_all_cells_V": {"mean": -0.283, "standard_error": 0.065, "cells": 126, "mean_from_the_stack_with_no_layer": -0.012}, "r2SCAN": {"vacuum_step_hafnia_less_silica_eV": -1.67, "slab_gap_eV": 1.778, "highest_filled_state_shares": {"O": 0.95, "Si": 0.0, "Hf": 0.05, "V": 0.0, "Ge": 0.0}, "lowest_empty_state_shares": {"O": 0.26, "Si": 0.0, "Hf": 0.01, "V": 0.73, "Ge": 0.0}, "threshold_shift_V": 0.145, "largest_force_left_eV_per_angstrom": 0.09, "dopants": {"Ge": {"effective_coordination_number": 3.86, "oxygen_bond_angstrom": 1.745, "share_of_its_oxygens_on_Si": 0.25, "share_of_its_oxygens_on_Hf": 0.75}, "V": {"effective_coordination_number": 3.86, "oxygen_bond_angstrom": 1.728, "share_of_its_oxygens_on_Si": 0.05, "share_of_its_oxygens_on_Hf": 0.71}}, "Si_O_Si_bridges": 42, "oxygens_on_one_Si": 12, "O_O_bonds": 0}, "structure_from_the_learned_potentials": {"cell_angstrom": [10.5, 10.5, 30.0], "elements": "O Si Si O O O Si O O O O Si O Si Si O Si Si O O O Si Si O O O O O O O O O Si O O O Si Si O O O Si O O O O Si O Si O Si O O O O Si O O Si Si O O Si Si O O Si O Si O O O Hf O O Hf O O Hf O O O Hf Hf Hf O O Hf O O Hf O O Hf O O O Hf O O O O O O Hf Hf O O O O O O O O O O O Hf Hf O O O O O O Hf Hf O O Hf O O Hf Hf Hf O O O O Hf O Hf Hf Hf O V O V V V O O O O O O O O V O O V O O O O O O Ge O Ge", "tags": "110111100111101011111011101101111001010000000011000001100111110010010000122122112221122122111222111111122111211212221221112122122211222221111221111111111111111111111111111", "positions_angstrom": [[1.294, 2.454, 9.88], [1.725, 7.994, 9.503], [0.545, 3.571, 8.986], [0.626, 3.246, 12.339], [0.075, 4.7, 10.138], [7.439, 2.744, 12.524], [4.607, 2.148, 11.88], [4.433, 6.752, 5.399], [5.133, 9.379, 5.895], [8.777, 8.831, 10.381], [4.86, 5.505, 9.613], [10.021, 6.151, 10.603], [9.519, 1.481, 13.459], [8.955, 9.348, 7.036], [3.782, 8.963, 11.379], [5.259, 4.156, 5.455], [5.538, 7.192, 16.372], [8.836, 8.252, 11.892], [3.996, 7.106, 16.82], [4.983, 1.432, 10.459], [6.992, 5.305, 12.627], [8.358, 6.497, 8.29], [10.025, 0.415, 12.289], [5.106, 3.68, 11.83], [3.026, 2.314, 11.923], [4.256, 7.725, 7.837], [8.637, 6.332, 9.829], [8.045, 7.244, 14.767], [6.817, 6.023, 8.213], [5.227, 1.453, 13.202], [7.294, 8.295, 12.418], [2.356, 6.768, 14.634], [5.625, 0.184, 9.665], [9.848, 2.943, 8.012], [9.446, 10.3, 8.25], [9.709, 9.387, 12.72], [4.066, 5.213, 5.833], [1.525, 2.178, 11.482], [5.896, 3.523, 7.866], [5.955, 1.586, 5.94], [10.474, 4.151, 5.723], [6.244, 3.152, 6.32], [1.408, 8.662, 8.073], [2.59, 8.597, 5.832], [10.284, 9.016, 6.11], [8.441, 7.936, 7.61], [6.692, 3.974, 11.752], [9.411, 0.801, 10.832], [6.064, 0.06, 6.554], [7.864, 3.404, 6.133], [1.165, 8.214, 6.54], [2.559, 4.74, 5.386], [1.379, 4.453, 7.889], [7.219, 0.276, 9.727], [1.084, 0.714, 12.033], [1.242, 4.994, 6.337], [0.971, 6.608, 6.369], [2.547, 6.611, 9.423], [10.255, 2.961, 13.658], [8.739, 10.315, 9.743], [5.024, 9.361, 10.399], [7.022, 4.116, 10.154], [9.262, 3.897, 6.798], [3.867, 6.323, 8.626], [2.454, 9.066, 10.432], [5.434, 0.229, 8.054], [4.122, 8.143, 6.238], [0.404, 7.401, 10.135], [6.134, 4.733, 8.927], [9.126, 5.378, 7.439], [7.634, 10.082, 6.397], [3.843, 5.244, 7.432], [2.185, 10.169, 20.449], [5.643, 7.754, 22.798], [5.642, 10.478, 22.604], [2.238, 6.229, 16.513], [9.143, 7.754, 22.796], [7.395, 5.268, 24.559], [7.72, 5.282, 14.424], [7.144, 6.452, 20.856], [9.145, 10.477, 22.605], [0.392, 2.827, 24.609], [9.143, 3.975, 24.186], [7.56, 7.324, 19.036], [6.52, 4.091, 17.169], [3.892, 5.268, 24.559], [9.141, 2.503, 22.796], [6.914, 1.67, 14.165], [3.892, 8.076, 24.611], [7.392, 2.826, 24.614], [8.969, 10.138, 20.456], [6.852, 3.454, 15.259], [2.345, 1.387, 19.331], [9.144, 9.224, 24.188], [0.393, 8.076, 24.61], [0.394, 0.019, 24.561], [3.909, 9.279, 20.57], [2.143, 5.343, 20.44], [6.132, 3.245, 20.184], [4.934, 2.98, 17.771], [7.404, 0.877, 20.994], [5.447, 1.055, 15.926], [0.606, 4.698, 16.925], [0.392, 5.269, 24.559], [2.143, 3.974, 24.186], [3.555, 8.185, 13.951], [6.528, 7.924, 17.404], [4.239, 1.438, 20.976], [7.393, 0.017, 24.561], [3.937, 6.324, 20.938], [1.976, 6.283, 18.679], [9.144, 5.228, 22.602], [5.461, 8.085, 14.886], [2.144, 10.477, 22.604], [5.643, 5.228, 22.603], [5.643, 2.503, 22.798], [8.511, 1.546, 16.076], [5.643, 3.975, 24.186], [7.392, 6.639, 23.085], [9.18, 8.55, 18.973], [0.248, 10.437, 16.571], [0.648, 6.59, 20.912], [2.143, 2.502, 22.796], [6.258, 5.564, 18.604], [3.893, 2.827, 24.612], [3.892, 1.388, 23.087], [5.576, 5.259, 20.515], [7.393, 8.076, 24.613], [2.142, 5.228, 22.603], [2.143, 9.224, 24.187], [7.113, 8.975, 20.168], [0.397, 9.184, 20.714], [0.392, 6.638, 23.085], [5.644, 9.224, 24.188], [0.391, 1.388, 23.086], [2.142, 7.754, 22.794], [3.893, 0.018, 24.562], [0.12, 1.216, 20.754], [3.554, 9.807, 12.748], [0.48, 7.702, 19.224], [5.223, 0.827, 18.795], [7.392, 1.388, 23.087], [3.892, 6.639, 23.085], [5.638, 10.262, 20.535], [0.836, 3.896, 19.976], [4.718, 2.555, 19.652], [3.732, 3.943, 19.954], [4.376, 1.048, 17.144], [1.657, 9.416, 16.752], [9.452, 4.745, 17.693], [2.846, 4.314, 15.964], [2.717, 1.91, 16.684], [9.54, 6.76, 12.068], [0.919, 7.826, 16.873], [3.536, 10.1, 17.101], [8.301, 3.544, 18.17], [6.012, 5.701, 15.891], [8.872, 0.602, 18.622], [9.583, 1.106, 17.202], [9.376, 6.081, 18.777], [3.91, 7.499, 12.116], [1.674, 3.175, 16.311], [0.811, 2.673, 14.924], [1.769, 9.237, 18.656], [0.266, 2.388, 17.802], [9.362, 4.195, 14.093], [2.239, 9.327, 15.195], [8.487, 5.318, 16.488], [0.861, 2.262, 19.544], [7.344, 10.222, 14.412], [7.123, 8.562, 14.14]]}, "structure_after_r2SCAN": {"cell_angstrom": [10.5, 10.5, 30.0], "elements": "O Si Si O O O Si O O O O Si O Si Si O Si Si O O O Si Si O O O O O O O O O Si O O O Si Si O O O Si O O O O Si O Si O Si O O O O Si O O Si Si O O Si Si O O Si O Si O O O Hf O O Hf O O Hf O O O Hf Hf Hf O O Hf O O Hf O O Hf O O O Hf O O O O O O Hf Hf O O O O O O O O O O O Hf Hf O O O O O O Hf Hf O O Hf O O Hf Hf Hf O O O O Hf O Hf Hf Hf O V O V V V O O O O O O O O V O O V O O O O O O Ge O Ge", "tags": "110111100111101011111011101101111001010000000011000001100111110010010000122122112221122122111222111111122111211212221221112122122211222221111221111111111111111111111111111", "positions_angstrom": [[1.373, 2.481, 9.853], [1.775, 8.008, 9.496], [0.545, 3.571, 8.986], [0.785, 3.283, 12.296], [0.096, 4.723, 10.136], [7.603, 2.84, 12.473], [4.731, 2.172, 11.88], [4.433, 6.752, 5.399], [5.133, 9.379, 5.895], [8.787, 8.883, 10.372], [4.86, 5.502, 9.615], [10.075, 6.188, 10.602], [9.662, 1.538, 13.413], [8.955, 9.348, 7.036], [3.936, 8.966, 11.311], [5.259, 4.156, 5.455], [5.783, 7.29, 16.324], [8.914, 8.302, 11.874], [4.229, 7.169, 16.715], [5.047, 1.477, 10.441], [7.086, 5.38, 12.613], [8.358, 6.497, 8.29], [10.15, 0.449, 12.248], [5.217, 3.711, 11.864], [3.146, 2.33, 11.935], [4.256, 7.725, 7.837], [8.7, 6.39, 9.818], [8.293, 7.355, 14.748], [6.817, 6.023, 8.213], [5.426, 1.473, 13.167], [7.393, 8.4, 12.45], [2.516, 6.857, 14.542], [5.705, 0.243, 9.643], [9.848, 2.943, 8.012], [9.446, 10.3, 8.25], [9.834, 9.421, 12.678], [4.066, 5.213, 5.833], [1.66, 2.203, 11.442], [5.896, 3.523, 7.866], [5.955, 1.586, 5.94], [10.474, 4.151, 5.723], [6.244, 3.152, 6.32], [1.408, 8.662, 8.073], [2.59, 8.597, 5.832], [10.284, 9.016, 6.11], [8.441, 7.936, 7.61], [6.789, 4.045, 11.737], [9.5, 0.83, 10.813], [6.064, 0.06, 6.554], [7.864, 3.404, 6.133], [1.165, 8.214, 6.54], [2.559, 4.74, 5.386], [1.379, 4.453, 7.889], [7.291, 0.415, 9.703], [1.207, 0.734, 11.977], [1.242, 4.994, 6.337], [0.971, 6.608, 6.369], [2.528, 6.588, 9.399], [10.431, 3.003, 13.618], [8.778, 10.366, 9.736], [5.192, 9.394, 10.379], [7.071, 4.161, 10.136], [9.262, 3.897, 6.798], [3.867, 6.323, 8.626], [2.614, 9.06, 10.36], [5.434, 0.229, 8.054], [4.122, 8.143, 6.238], [0.483, 7.472, 10.255], [6.134, 4.733, 8.927], [9.126, 5.378, 7.439], [7.634, 10.082, 6.397], [3.843, 5.244, 7.432], [2.546, 10.288, 20.353], [6.021, 7.885, 22.702], [6.019, 10.608, 22.508], [2.463, 6.309, 16.406], [9.52, 7.884, 22.7], [7.772, 5.399, 24.463], [7.955, 5.391, 14.343], [7.493, 6.579, 20.757], [9.523, 10.608, 22.508], [0.77, 2.958, 24.513], [9.52, 4.106, 24.09], [7.882, 7.45, 18.945], [6.82, 4.199, 17.104], [4.269, 5.399, 24.463], [9.518, 2.634, 22.7], [7.12, 1.767, 14.117], [4.269, 8.207, 24.515], [7.77, 2.957, 24.518], [9.324, 10.245, 20.369], [7.114, 3.566, 15.195], [2.741, 1.517, 19.238], [9.522, 9.355, 24.092], [0.771, 8.207, 24.514], [0.771, 0.15, 24.465], [4.274, 9.416, 20.488], [2.507, 5.481, 20.345], [6.487, 3.348, 20.074], [5.209, 3.119, 17.701], [7.772, 1.001, 20.898], [5.738, 1.226, 15.873], [0.884, 4.776, 16.841], [0.769, 5.4, 24.463], [2.521, 4.105, 24.089], [3.792, 8.195, 13.87], [6.759, 8.038, 17.359], [4.602, 1.572, 20.889], [7.77, 0.148, 24.465], [4.306, 6.452, 20.839], [2.291, 6.379, 18.578], [9.522, 5.359, 22.505], [5.696, 8.19, 14.858], [2.521, 10.608, 22.508], [6.021, 5.359, 22.507], [6.021, 2.634, 22.702], [8.824, 1.688, 16.029], [6.021, 4.106, 24.09], [7.77, 6.77, 22.989], [9.519, 8.659, 18.882], [0.566, 10.542, 16.502], [1.011, 6.714, 20.828], [2.521, 2.633, 22.7], [6.589, 5.673, 18.53], [4.27, 2.958, 24.516], [4.27, 1.519, 22.991], [5.932, 5.364, 20.436], [7.771, 8.207, 24.517], [2.519, 5.359, 22.506], [2.52, 9.355, 24.09], [7.462, 9.099, 20.081], [0.756, 9.3, 20.626], [0.769, 6.769, 22.989], [6.021, 9.355, 24.092], [0.769, 1.519, 22.99], [2.52, 7.885, 22.698], [4.27, 0.149, 24.466], [0.512, 1.328, 20.652], [3.7, 9.812, 12.68], [0.819, 7.818, 19.14], [5.54, 0.948, 18.695], [7.769, 1.519, 22.991], [4.27, 6.77, 22.989], [6.003, 10.392, 20.443], [1.223, 4.013, 19.887], [5.055, 2.68, 19.563], [4.086, 4.071, 19.896], [4.654, 1.175, 17.08], [1.972, 9.512, 16.683], [9.738, 4.851, 17.625], [3.063, 4.414, 15.763], [3.014, 2.038, 16.601], [9.553, 6.778, 12.073], [1.194, 7.935, 16.806], [3.845, 10.213, 16.996], [8.612, 3.645, 18.105], [6.285, 5.807, 15.842], [9.192, 0.711, 18.545], [9.908, 1.217, 17.129], [9.686, 6.178, 18.713], [4.109, 7.506, 12.036], [1.938, 3.261, 16.191], [1.008, 2.698, 14.864], [2.129, 9.336, 18.572], [0.602, 2.478, 17.731], [9.573, 4.261, 14.044], [2.544, 9.392, 15.134], [8.767, 5.419, 16.417], [1.245, 2.381, 19.446], [7.592, 10.336, 14.446], [7.355, 8.681, 14.169]]}, "run_times": ["melt and quench of 2 cells with the learned potential PET-MAD, 64 runs (171 atoms): 2,425 to 5,981 s each on 4 vCPUs (AMD EPYC, Intel Xeon).", "r²SCAN relaxation, 128 runs (171 atoms): 120 to 1,253 s each on 16 vCPUs (AMD EPYC, Intel Xeon).", "HSE06 single point, 4 runs (171 atoms): 640 to 1,909 s each on 16 vCPUs (AMD EPYC, Intel Xeon)."]}